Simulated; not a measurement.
{"formula": "Cr2Co3Ir3", "space_group": "Amm2", "property": "Mössbauer parameters", "of": {"nucleus": "193Ir"}, "method": {"name": "r²SCAN", "program": "dft", "known_error": "These runs use the DFT code's usual PAW data, as the ground state did."}, "notes": ["The hyperfine field rests on the calculated magnetic order, leaves out its orbital and dipolar parts, which can be as large, and isn't given as a value. It has hardly been tested at this nucleus, and may be several times off.", "Spin–orbit coupling is left out, which can move the gradients at and beside Ir. In our tests it moved some heavy elements' by next to nothing, and Bi's in Bi₂Se₃ by over half.", "The gradients are those of the magnetic state, whose order, uneven filling of the orbitals or slight distortion can give a site a gradient or an asymmetry that the structure's symmetry forbids.", "The remaining notes are on the crystal's structure and ground state.", "r²SCAN puts the magnetic metals Cr, Fe and Co too low in energy beside many of their compounds, so one that has been made can seem unstable, most of all where that element is among its competing phases.", "r²SCAN can give a metal moments that are too large, or that the real one lacks, and can choose the wrong order."], "structure": {"cell": {"a": 4.248, "b": 5.342, "c": 9.008}, "sites": [["Cr", "2a", 0, 0, 0], ["Cr", "2b", 0.5, 0, 0.3262], ["Co", "2a", 0, 0, 0.4981], ["Co", "4e", 0.5, 0.2358, 0.5783], ["Ir", "2b", 0.5, 0, 0.8352], ["Ir", "4d", 0, 0.2502, 0.2439]], "relaxed_in": "r²SCAN", "starting_structure": "a calculated one from the Open Quantum Materials Database"}, "values": {"sites": {"Ir1": {"isomer_shift_mm_per_s": 1.1, "quadrupole_splitting_mm_per_s": -1.75, "Vzz_1e21_V_per_m2": -11.4, "asymmetry": 0.02, "Vzz_axis": "along a", "contact_hyperfine_field_T": null}, "Ir2": {"isomer_shift_mm_per_s": 1.11, "quadrupole_splitting_mm_per_s": 1.68, "Vzz_1e21_V_per_m2": 10.6, "asymmetry": 0.4, "Vzz_axis": "along c", "contact_hyperfine_field_T": null}}, "mean_isomer_shift_mm_per_s": 1.11}, "ground_state": {"method": "r²SCAN", "program": "dft", "energy_above_hull_meV_per_atom": 89, "magnetic_order": "ferrimagnetic"}, "notes_on_the_results": {"notes": ["The parameters are for atoms at rest. Velocities are for the γ ray of 73 keV. The splitting has the sign of eQVzz, for the ground level's tabulated quadrupole moment Q of +751 mb (Stone, IAEA, INDC(NDS)-0833, 2021). A site's number counts its element's sites in the structure's order.", "At Ir1 the calculation gives a contact hyperfine field of +40.3 T, counted as positive along the crystal's net spin moment.", "At Ir2 the calculation gives a contact hyperfine field of +48.0 T, counted as positive along the crystal's net spin moment.", "By Löwdin's projections in the DFT code, Ir1's d orbitals hold 7.95 electrons, and dxy + dx²−y² − (dxz + dyz)/2 − dz² is +0.08, with z along the axis of Vzz; Ir2's d orbitals hold 7.96 electrons, and dxy + dx²−y² − (dxz + dyz)/2 − dz² is −0.07, with z along the axis of Vzz. These counts move charge from anions to cations, so they compare only between sites with like neighbours, and to about 0.03 electron. A positive imbalance makes Vzz more positive, but uneven p orbitals, which aren't counted, often outweigh it.", "The isomer shift is against Ir metal, from the density at the nucleus by a straight line that is fitted to the measured shifts of 7 sites. So few sites make the known error itself unsure, and five of them are complex ions, which we calculated in salts of our own choice."]}, "run_times": {"this_property": ["r²SCAN single point with electric field gradients (8 atoms, 4,096 k-points, spin-polarised): 5.8 min on 16 vCPUs (Intel Xeon).", "r²SCAN single point with electric field gradients on a coarser k-mesh as a check (8 atoms, 1,872 k-points, spin-polarised): 2.0 min on 16 vCPUs (Intel Xeon).", "r²SCAN single point (8 atoms, 864 k-points, spin-polarised): 50 s on 16 vCPUs (AMD EPYC).", "Together these used 2.3 vCPU-hours."]}}